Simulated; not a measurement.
{"formula": "Hf6Ga2B", "space_group": "P-62m", "property": "optical response and colour of a metal", "method": {"name": "r²SCAN", "program": "dft", "known_error": "In our tests on 21 metals, its reflectance near 633 nm missed the measured one by 4 percentage points in the median, but by 19 to 28 in copper, TiN and AuAl₂, and in an earlier test by 38 in VN."}, "notes": ["The spectrum is that of independent particles, without local fields or spin–orbit coupling. The free electrons' damping isn't calculated, but taken as 0.1 eV. The transitions between bands are smeared by 0.1 eV, and their lifetimes, which would smooth peaks and dips, are left out.", "A reflectance is a flat surface's at normal incidence, and the colour is that of its mirror reflection in daylight. They and ε are means over polarisations. The film is free-standing and has that mean ε, and the sunlight is AM1.5G. The sphere is far smaller than the wavelength, and a value for a range is a mean over photon energy.", "The lowest plasmon is taken as the first energy at which ε₁ rises through zero with an ε₂ under 2, or under 5 if that zero is sharp. The strongest peak of energy loss can lie far higher. Over 8 eV ε₁ often grazes zero, so the plasmon can be many eV wide, and another zero could have counted. Its energy hasn't been tested against measurement."], "structure": {"cell": {"a": 7.474, "c": 3.449}, "sites": [["Hf", "3f", 0.2362, 0, 0], ["Hf", "3g", 0.5983, 0, 0.5], ["Ga", "2c", "1/3", "2/3", 0], ["B", "1b", 0, 0, 0.5]], "relaxed_in": "r²SCAN", "starting_structure": "a calculated one from the Open Quantum Materials Database"}, "values": {"unscreened_plasma_energy_of_free_electrons_eV": 3.39, "least_unscreened_plasma_energy_over_polarisations_eV": 1.88, "polarisation_of_plasmon_and_onset": "along c", "lowest_plasmon_eV": 18.64, "interband_onset_eV": null, "reflectance_percent": {"450 nm": 49, "550 nm": 58, "633 nm": 57, "650 nm": 56}, "permittivity_at_633_nm": {"ε1": 3.4, "ε2": 26}, "interband_ε2": {"0.5 eV": 41, "0.75 eV": 25, "1 eV": 18, "1.25 eV": 16, "1.5 eV": 22, "2 eV": 26, "3 eV": 13, "5 eV": 9.6}, "colour_CIELAB": {"L*": 80, "a*": 0, "b*": 8, "C*": 8}, "sunlight_absorbed_by_an_opaque_piece_percent": 46, "daylight_through_a_10_nm_film_percent": 23, "width_of_hyperbolic_range_eV": 0.0, "absorption_of_a_small_sphere_in_water_um2_per_um3": {"400 to 700 nm": 16, "700 to 1350 nm": 5.1}, "mean_interband_ε2_from_800_to_2500_nm": 22}, "ground_state": {"method": "r²SCAN", "program": "dft", "energy_above_hull_meV_per_atom": 27, "magnetic_order": "none"}, "notes_on_the_results": {"notes": ["The free electrons' plasma energy is 3.39 eV (1.9 across c and 5.2 along c). The plasmon is given for light polarised along c, where the crystal conducts best. That polarisation's ε₁ first rises through zero at 1.19 eV, but with an ε₂ of 11 that is too damped to count as a plasmon. The lowest zero that is sharp, or has little loss, is the plasmon at 18.64 eV.", "Up to 8 eV, the mean ε₂ of the transitions between bands has a local peak of 26 at 1.9 eV. For light polarised along c, the ε₂ of the transitions between bands is already over 1 at 0.3 eV, the lowest energy that is looked at, so no onset is given. A clear window, in which it stays under 1 just above the plasmon, is looked for only where the plasmon lies under 5 eV.", "At 633 nm, by axis, ε is 6.3 + 28i across c and −2.5 + 23i along c. Depending on the polarisation, it reflects 56% across c and 58% along c, a contrast of 2 points.", "The absorption of a small sphere of it in water has no strong, clear peak between 0.5 and 5 eV, but rises to 46 μm² per μm³ by 5 eV. The sphere's plasmon needs ε₁ near −3.5 and a small ε₂.", "From 5.42 eV to 6.71 eV, ε₁ is negative for one polarisation and positive for another, and that is the widest of several such stretches. But to count as hyperbolic it has to be larger in size than ε₂ in both, and no such range is 0.05 eV wide. Within that stretch it comes nearest at 5.76 eV, where ε is −1.9 + 8.8i across c and 1.3 + 7.8i along c."]}, "run_times": {"this_property": ["r²SCAN single point with independent-particle optics (9 atoms, 468 k-points, 79 empty bands): 40 min on 4 vCPUs (AMD EPYC)."]}}